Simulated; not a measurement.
{"formula": "Pb(SeH)I", "space_group": "P6_3mc", "property": "electric field gradients and quadrupole couplings", "method": {"name": "r²SCAN+rVV10", "program": "dft", "known_error": "In our tests on 74 crystals, 83 quadrupole couplings of various elements lay typically 10% from the measured ones, and within 25% four times in five, though small ones can be far off."}, "notes": ["The gradients are for atoms at rest. Vzz is the tensor's principal value of largest size. A coupling is the size of eQVzz/h, for the isotope's tabulated quadrupole moment Q (Stone, IAEA, INDC(NDS)-0833, 2021).", "Spin–orbit coupling is left out, which can move the gradients at and beside Pb and I. In our tests it moved some heavy elements' by next to nothing, and Bi's in Bi₂Se₃ by over half.", "We haven't compared a gradient at Pb with measurement, so the known error doesn't cover it.", "Our tests had no ²H.", "The remaining notes are on the crystal's structure and ground state.", "Without spin–orbit coupling, the gap in r²SCAN+rVV10 of a compound of Pb, Bi or Po can be far wider than the real one, as it is in PbTe and Bi₂Te₃.", "With spin–orbit coupling a gap in r²SCAN+rVV10 is usually too narrow, so it needn't be nearer the real one than the gap without."], "structure": {"cell": {"a": 4.719, "c": 12.78}, "sites": [["Pb", "2b", "1/3", "2/3", 0], ["H", "2a", 0, 0, 0.2139], ["Se", "2a", 0, 0, 0.0991], ["I", "2b", "1/3", "2/3", 0.3487]], "relaxed_in": "r²SCAN+rVV10", "starting_structure": "a calculated one, made by putting other elements into a structure from the Materials Project or the Crystallography Open Database and relaxing it with the learned potential PET-OMat"}, "values": {"sites": {"Pb": {"Vzz_1e21_V_per_m2": 6.64, "asymmetry": 0.0}, "H": {"Vzz_1e21_V_per_m2": 1.7, "asymmetry": 0.0, "isotope": "2H", "quadrupole_coupling_size_MHz": 0.118, "highest_NQR_line_MHz": 0.088}, "Se": {"Vzz_1e21_V_per_m2": 29.0, "asymmetry": 0.0}, "I": {"Vzz_1e21_V_per_m2": -0.92, "asymmetry": 0.0, "Vzz_axis": "along c", "isotope": "127I", "quadrupole_coupling_size_MHz": 15.3, "highest_NQR_line_MHz": 4.59}}}, "ground_state": {"method": "r²SCAN+rVV10", "program": "dft", "energy_above_hull_meV_per_atom": 53, "magnetic_order": "none"}, "notes_on_the_results": {"notes": ["By Löwdin's projections, I's p orbital along the axis of Vzz holds 1.80 electrons, and the two across it 1.78 each on average. These counts move charge from anions to cations, so they compare only between sites with like neighbours, and to about 0.03 electron. In our tests an imbalance of under 0.2 electron followed the gradient poorly."]}, "run_times": {"this_property": ["r²SCAN+rVV10 single point with electric field gradients (8 atoms, 192 k-points): 37 s on 4 vCPUs (Intel Xeon).", "r²SCAN+rVV10 single point (8 atoms, 192 k-points): 32 s on 4 vCPUs (Intel Xeon).", "Together these used 4.6 vCPU-minutes."]}}